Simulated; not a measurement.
{"formula": "ScZr2Ni4Ge4", "space_group": "Immm", "property": "electric field gradients and quadrupole couplings", "method": {"name": "r²SCAN", "program": "our DFT code", "known_error": "In our tests on 74 crystals, 83 quadrupole couplings of various elements lay typically 10% from the measured ones, and within 25% four times in five, though small ones can be far off."}, "notes": ["The gradients are for atoms at rest. Vzz is the tensor's principal value of largest size. A coupling is the size of eQVzz/h, for the isotope's tabulated quadrupole moment Q (Stone, IAEA, INDC(NDS)-0833, 2021). A site's number counts its element's sites in the structure's order.", "The gradient at Ni is less sure than the known error says. In our repeats of gradients over 0.3 × 10²¹ V/m² that passed our other checks, our DFT code's and VASP's sizes differed by over a quarter at 17 of 48 sites of Ni and 12 of 44 of Ir, against 4% of all others."], "caution": "Some of these results are doubtful; see the notes after them.", "structure": {"cell": {"a": 3.918, "b": 6.509, "c": 12.937}, "sites": [["Sc", "2a", 0, 0, 0], ["Zr", "4j", 0.5, 0, 0.372], ["Ni", "8l", 0, 0.3001, 0.3219], ["Ge", "4h", 0, 0.1993, 0.5], ["Ge", "4i", 0, 0, 0.2131]], "relaxed_in": "r²SCAN", "starting_structure": "a calculated one from the Open Quantum Materials Database"}, "values": {"sites": {"Sc": {"Vzz_1e21_V_per_m2": 0.38, "asymmetry": 0.95, "Vzz_axis": "along a", "isotope": "45Sc", "quadrupole_coupling_size_MHz": 2.04, "highest_NQR_line_MHz": 0.395}, "Zr": {"Vzz_1e21_V_per_m2": -4.49, "asymmetry": 0.77, "isotope": "91Zr", "quadrupole_coupling_size_MHz": 19.1, "highest_NQR_line_MHz": 5.25}, "Ni": {"Vzz_1e21_V_per_m2": -1.33, "asymmetry": 0.99, "isotope": "61Ni", "quadrupole_coupling_size_MHz": 5.19, "highest_NQR_line_MHz": 2.99}, "Ge1": {"Vzz_1e21_V_per_m2": 9.0, "asymmetry": 0.21, "isotope": "73Ge", "quadrupole_coupling_size_MHz": 42.6, "highest_NQR_line_MHz": 7.08}, "Ge2": {"Vzz_1e21_V_per_m2": -5.37, "asymmetry": 0.27, "isotope": "73Ge", "quadrupole_coupling_size_MHz": 25.5, "highest_NQR_line_MHz": 4.22}}}, "ground_state": {"method": "r²SCAN", "program": "our DFT code", "energy_above_hull_meV_per_atom": 0, "magnetic_order": "none"}, "notes_on_the_results": {"notes": ["At Zr, Ni, Ge1 and Ge2, a coarser mesh of k-points may change the gradient by up to a quarter, or by 0.04 × 10²¹ V/m² where it is small.", "Where the asymmetry is near 1, Vzz's sign and axis say little."]}, "run_times": {"this_property": ["Our DFT code, r²SCAN single point with electric field gradients (11 atoms, 1,280 k-points): 24 s on 16 vCPUs (AMD EPYC).", "Our DFT code, r²SCAN single point with electric field gradients (11 atoms, 512 k-points): 33 s on 4 vCPUs (AMD EPYC).", "Together these used 8.6 vCPU-minutes."]}}